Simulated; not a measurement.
{"formula": "BaZnSbF7", "space_group": "P2_1/c", "property": "spin–orbit splittings at the band edges", "method": {"name": "r²SCAN with spin–orbit coupling", "program": "dft", "known_error": "In our tests on 11 semiconductors with no atom heavier than tellurium, r²SCAN's split-off energies were typically 5% under the measured ones (in Carrier and Wei, arXiv:cond-mat/0403409), while its gaps are usually too narrow, and its spin splittings have had only one test against measurement (Sakano et al., arXiv:1205.3005)."}, "notes": ["The bands, and so the gap, were made self-consistent with spin–orbit coupling, with no atom moved.", "The crystal has an inversion, which with time reversal keeps every level twofold, so no band's spins are split.", "Coordinates of k are in the reciprocal axes of the conventional cell.", "The remaining notes are on the crystal's structure and ground state.", "The gap of a halide in r²SCAN is typically 25 to 35% too narrow, by our tests."], "structure": {"cell": {"a": 5.326, "b": 11.176, "c": 9.879, "beta": 94.02}, "sites": [["Ba", "4e", 0.2411, 0.1583, 0.0359], ["Zn", "4e", 0.2, 0.6497, 0.7851], ["Sb", "4e", 0.2789, 0.5773, 0.1411], ["F", "4e", 0.0024, 0.6968, 0.2215], ["F", "4e", 0.1379, 0.1218, 0.6345], ["F", "4e", 0.1425, 0.5668, 0.6156], ["F", "4e", 0.3146, 0.7279, 0.9545], ["F", "4e", 0.3568, 0.0077, 0.3647], ["F", "4e", 0.3445, 0.5307, 0.3369], ["F", "4e", 0.4834, 0.7265, 0.2096]], "relaxed_in": "r²SCAN", "starting_structure": "a calculated one from the Alexandria database"}, "values": {"r²SCAN_gap_without_the_coupling_eV": 4.97, "r²SCAN_gap_with_the_coupling_eV": 4.91, "valence_top_at": "zone-boundary point k = (0.5, 0, 0)", "conduction_bottom_at": "near k = (0.5, 0.42, 0)", "valence_spin_splitting_meV": 0, "valence_spin_splitting_coefficient_α_eV_Å": 0, "conduction_spin_splitting_meV": 0, "conduction_spin_splitting_coefficient_α_eV_Å": 0}, "ground_state": {"method": "r²SCAN", "program": "dft", "energy_above_hull_meV_per_atom": 54, "magnetic_order": "none"}, "notes_on_the_results": {"notes": ["Without the coupling, neither edge is a threefold level that lies clear of the other bands, so no split-off energy is given."]}, "run_times": {"this_property": ["r²SCAN+SOC single point with band energies (40 atoms, 20 k-points, with a search for the band edges over many further k-points): 2.0 min on 16 vCPUs (Intel Xeon)."]}}